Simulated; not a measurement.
{"formula": "Ba3Sc4O9", "space_group": "R-3", "property": "Seebeck coefficient against doping and temperature", "of": {"carriers": "electrons"}, "method": {"name": "Boltzmann equation at a constant relaxation time, on HSE06's bands with spin–orbit coupling, as our own script fitted them to its levels and r²SCAN's", "program": "The DFT code and BoltzTraP2 26.3.1", "known_error": "In our only tests with gaps over 1 eV in r²SCAN, on three oxides and TiCoSb, whose gaps reach 2.2 eV, it fell short of all 14 measured coefficients, typically by a third."}, "notes": ["BoltzTraP2 interpolated the bands from 179 k-points that symmetry leaves distinct, and misses further points near the edges by about 2 meV.", "Each mass is that of one parabolic band with as many electrons and the same conductivity or Seebeck coefficient.", "The values without an axis are for grains of all orientations side by side.", "While one sign of carrier conducts, the coefficient depends on how the relaxation time changes with energy, and not on its length. The second set of values has scattering in proportion to the density of states, which in doped crystals missed measurements by more, nearly always falling short, and sometimes had the wrong sign.", "The highest power factor is sought among the dopings of 10¹⁷ to 10²¹ per cm³ that give the coefficient the carriers' own sign, and leave the Fermi level within 0.5 eV of the gap.", "Doping only moves the Fermi level in the static crystal's bands, which is crude at 10²¹ per cm³. Phonon drag and polarons are left out, and whether the crystal can be so doped or so heated isn't calculated.", "The remaining notes are on the crystal's structure and ground state.", "The gap in r²SCAN is typically 20 to 30% too narrow, by our tests."], "structure": {"cell": {"a": 5.791, "c": 23.806}, "sites": [["Ba", "3a", 0, 0, 0], ["Ba", "6c", 0, 0, 0.4213], ["Sc", "6c", 0, 0, 0.1577], ["Sc", "6c", 0, 0, 0.2821], ["O", "9e", 0.5, 0, 0], ["O", "18f", 0.011, 0.4824, 0.4438]], "relaxed_in": "r²SCAN", "starting_structure": "a guess, made by putting other elements into another crystal's structure, and relaxing or resizing it with learned potentials"}, "values": {"net_doping_per_cm3": [1e+18, 1e+19, 1e+20, 1e+21], "seebeck_coefficient_microvolt_per_K": {"300 K": [-700, -501, -304, -118], "600 K": [-757, -558, -360, -161], "900 K": [-784, -585, -387, -187]}, "seebeck_coefficient_with_scattering_by_density_of_states_microvolt_per_K": {"300 K": [-656, -458, -264, -99], "600 K": [-738, -540, -343, -153], "900 K": [-780, -582, -384, -189]}, "seebeck_coefficient_by_axis_microvolt_per_K": {"a": {"300 K": [-694, -496, -299, -116], "600 K": [-758, -560, -362, -165], "900 K": [-788, -590, -392, -193]}, "c": {"300 K": [-705, -507, -310, -119], "600 K": [-756, -557, -359, -158], "900 K": [-779, -581, -382, -181]}}, "conductivity_over_relaxation_time_1e18_per_ohm_m_s": {"300 K": [0.012, 0.12, 1.2, 11], "600 K": [0.0099, 0.099, 0.98, 8.9], "900 K": [0.0081, 0.081, 0.8, 7.4]}, "conductivity_over_relaxation_time_by_axis_1e18_per_ohm_m_s": {"a": {"300 K": [0.009, 0.09, 0.88, 7.6], "600 K": [0.007, 0.07, 0.69, 6.3], "900 K": [0.0058, 0.058, 0.58, 5.4]}, "c": {"300 K": [0.019, 0.19, 1.9, 18], "600 K": [0.016, 0.16, 1.5, 14], "900 K": [0.013, 0.13, 1.3, 11]}}, "fermi_level_above_the_conduction_band_bottom_eV": {"300 K": [-0.15, -0.09, -0.03, 0.05], "600 K": [-0.35, -0.23, -0.11, 0.02], "900 K": [-0.57, -0.39, -0.21, -0.02]}, "conductivity_mass_in_electron_masses": {"300 K": [2.3, 2.3, 2.3, 2.6], "600 K": [2.8, 2.9, 2.9, 3.2], "900 K": [3.5, 3.5, 3.5, 3.8]}, "seebeck_mass_in_electron_masses": {"300 K": [4.9, 4.9, 4.9, 4.4], "600 K": [3.8, 3.8, 3.8, 3.4], "900 K": [3.2, 3.2, 3.1, 2.8]}, "highest_power_factor_over_relaxation_time_1e10_W_per_m_K2_s": {"300 K": 17, "600 K": 24, "900 K": 26}, "doping_at_that_power_factor_per_cm3": {"300 K": 5e+20, "600 K": 7e+20, "900 K": 9e+20}, "seebeck_coefficient_at_that_power_factor_microvolt_per_K": {"300 K": -171, "600 K": -188, "900 K": -193}, "gap_of_these_bands_eV": 5.09}, "ground_state": {"method": "r²SCAN", "program": "dft", "energy_above_hull_meV_per_atom": 0, "magnetic_order": "none"}, "notes_on_the_results": {"notes": ["The bands are r²SCAN's, corrected by a fit to HSE06's own levels at 35 k-points. Near the edges the fit misses a point that is left out of it by about 7 meV, on average.", "The bands have a gap of 5.09 eV, against a gap of 4.10 eV in r²SCAN with spin–orbit coupling.", "Within 0.3 eV of their bottom, the conduction bands have minima at the zone-boundary point k = (0.5, 0, 0.5) (3 valleys), at Γ (one valley, 0.13 eV higher), at the zone-boundary point k = (0, 0, 1.5) (one valley, 0.27 eV higher) and at a point near k = (0.08, 0.11, 0.01) (6 valleys, 0.29 eV higher). Here k is in the reciprocal axes of the conventional cell. Valleys with a barrier of under 15 meV between them count as one."]}, "run_times": {"this_property": ["r²SCAN+SOC single point with band energies, 6 runs (16 atoms, 49 k-points): from 9 s (bands at 3 k-points) to 35 s (bands at 79 k-points) on 16 vCPUs (AMD EPYC), summing to 2.0 min.", "Gaussian-process model of a hybrid's correction to the bands, 3 runs: 1 to 3 s each on 4 vCPUs (AMD EPYC), summing to 6 s.", "HSE06+SOC single point with band energies, 2 runs (16 atoms, 25 k-points, light settings): 2.1 min (bands at 12 k-points) and 3.6 min (bands at 18 k-points) on 16 vCPUs (AMD EPYC).", "BoltzTraP2, band interpolation and Boltzmann transport (16 atoms, 16 bands, 179 irreducible k-points): 5 s on 4 vCPUs (AMD EPYC).", "BoltzTraP2, band interpolation and search for valleys (16 atoms, 16 bands, 179 irreducible k-points): 3 s on 4 vCPUs (AMD EPYC).", "Together these used 2.1 vCPU-hours."]}}